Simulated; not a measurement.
{"formula": "TaCu4Au", "space_group": "F-43m", "property": "electric field gradients and quadrupole couplings", "method": {"name": "r²SCAN", "program": "dft", "known_error": "In our tests on 74 crystals, 83 quadrupole couplings of various elements lay typically 10% from the measured ones, and within 25% four times in five, though small ones can be far off."}, "notes": ["The gradients are for atoms at rest. Vzz is the tensor's principal value of largest size. A coupling is the size of eQVzz/h, for the isotope's tabulated quadrupole moment Q (Stone, IAEA, INDC(NDS)-0833, 2021).", "Spin–orbit coupling is left out, which can move the gradients at and beside Ta and Au. In our tests it moved some heavy elements' by next to nothing, and Bi's in Bi₂Se₃ by over half.", "The remaining notes are on the crystal's structure and ground state.", "The ground state's two gaps alone don't show whether spin–orbit coupling has inverted the bands.", "In an intermetallic compound, boride, carbide or silicide of a transition metal, the gap in r²SCAN can be too wide as well as too narrow."], "structure": {"cell": {"a": 6.8}, "sites": [["Ta", "4a", 0, 0, 0], ["Cu", "16e", 0.6252, 0.6252, 0.6252], ["Au", "4c", 0.25, 0.25, 0.25]], "relaxed_in": "r²SCAN", "starting_structure": "a calculated one from the Alexandria database"}, "values": {"sites": {"Ta": {"Vzz_1e21_V_per_m2": 0.0}, "Cu": {"Vzz_1e21_V_per_m2": -6.47, "asymmetry": 0.0, "Vzz_axis": "along ⟨111⟩", "isotope": "63Cu", "quadrupole_coupling_size_MHz": 34.4, "highest_NQR_line_MHz": 17.2}, "Au": {"Vzz_1e21_V_per_m2": 0.0}}}, "ground_state": {"method": "r²SCAN", "program": "dft", "energy_above_hull_meV_per_atom": 40, "magnetic_order": "none"}, "notes_on_the_results": {"notes": ["Among the atoms of Cu, Vzz lies along 4 different directions.", "By Löwdin's projections, Cu's d orbitals hold 9.72 electrons, and dxy + dx²−y² − (dxz + dyz)/2 − dz² is −0.05, with z along the axis of Vzz. These counts move charge from anions to cations, so they compare only between sites with like neighbours, and to about 0.03 electron. A positive imbalance makes Vzz more positive, but uneven p orbitals, which aren't counted, often outweigh it."]}, "run_times": {"this_property": ["r²SCAN single point with electric field gradients (6 atoms, 8×8×8 k-mesh): 7 s on 4 vCPUs (AMD EPYC).", "r²SCAN single point (6 atoms, 8×8×8 k-mesh): 9 s on 4 vCPUs (AMD EPYC).", "Together these used 64 vCPU-seconds."]}}